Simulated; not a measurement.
{"formula": "Cs2HgGeCl6", "space_group": "Fm-3m", "property": "spin–orbit splittings at the band edges", "method": {"name": "r²SCAN with spin–orbit coupling", "program": "dft", "known_error": "In our tests on 11 semiconductors with no atom heavier than tellurium, r²SCAN's split-off energies were typically 5% under the measured ones (in Carrier and Wei, arXiv:cond-mat/0403409), while its gaps are usually too narrow, and its spin splittings have had only one test against measurement (Sakano et al., arXiv:1205.3005)."}, "notes": ["The bands, and so the gap, were made self-consistent with spin–orbit coupling, with no atom moved.", "The crystal has an inversion, which with time reversal keeps every level twofold, so no band's spins are split."], "caution": "The crystal's structure or ground state is in some doubt; see the notes after the results.", "structure": {"cell": {"a": 10.511}, "sites": [["Cs", "8c", 0.25, 0.25, 0.25], ["Hg", "4a", 0, 0, 0], ["Ge", "4b", 0.5, 0.5, 0.5], ["Cl", "24e", 0.2531, 0, 0]], "relaxed_in": "r²SCAN+rVV10", "starting_structure": "a calculated one from the Alexandria database"}, "values": {"r²SCAN_gap_without_the_coupling_eV": 0.74, "r²SCAN_gap_with_the_coupling_eV": 0.73, "valence_top_at": "X", "conduction_bottom_at": "L", "valence_spin_splitting_meV": 0, "valence_spin_splitting_coefficient_α_eV_Å": 0, "conduction_spin_splitting_meV": 0, "conduction_spin_splitting_coefficient_α_eV_Å": 0}, "ground_state": {"method": "r²SCAN+rVV10", "program": "dft", "energy_above_hull_meV_per_atom": 29, "magnetic_order": "none"}, "notes_on_the_results": {"notes": ["Without the coupling, neither edge is a threefold level that lies clear of the other bands, so no split-off energy is given.", "The remaining notes are on the crystal's structure and ground state.", "At its size, the gap in r²SCAN+rVV10 is typically 20 to 40% too narrow, by our tests, and can be under half the real one."]}, "run_times": {"this_property": ["r²SCAN single point, 2 runs (10 atoms): 9 s (3×3×3 k-mesh) and 12 s (5×5×5 k-mesh) on 4 vCPUs (Intel Xeon).", "r²SCAN single point with band energies, 3 runs (10 atoms, 3×3×3 k-mesh): from 13 s (bands at 18 k-points) to 15 s (bands at 22 k-points) on 4 vCPUs (Intel Xeon), summing to 41 s.", "r²SCAN+SOC single point with band energies (10 atoms, 3×3×3 k-mesh, with a search for the band edges over many further k-points): 10 s on 16 vCPUs (Intel Xeon).", "Together these used 6.8 vCPU-minutes."]}}